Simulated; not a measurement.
{"formula": "PtSc4Se2S", "space_group": "P2/m", "property": "relaxed structure and formation energy", "method": {"name": "r²SCAN", "program": "dft", "known_error": "On compounds other than oxides and halides in our tests, it missed measured formation enthalpies by 0.06 eV per atom and volumes by 1.6% on average. Its competing phases and elements may have used any of our builds. Put on one zero, their energies agreed within 0.13 meV per atom in nine of ten, but about one magnetic run in fifty ended in another state."}, "notes": ["A learned potential took the relaxation's first steps, and DFT finished it. No distortion of lower symmetry was looked for, except any that an order of spins or orbitals brings, so the crystal may be unstable against one.", "The values with spin–orbit coupling rest on a further run, with no atom moved. All the others leave it out.", "The hull is built from a list of measured and predicted phases of these elements, in the same method. Most of those were relaxed by a learned potential and then loosely by DFT, which in a few left the potential's cell as it was.", "In our tests the cohesive energies of 22 transition metals missed by 0.4 eV per atom on average, and a compound carries its elements' errors in proportion.", "The states at the Fermi level are averaged over about 0.1 eV.", "A label such as Sc1 counts that element's sites, in the structure's order.", "The formation energy is relative to fcc Pt, hcp Sc (ferromagnetic in r²SCAN, unlike the real metal; the moments lower that metal by about 40 meV per Sc atom), trigonal Se and orthorhombic S₈.", "Our list of phases has no other structure of this formula, so none was compared."], "values": {"formation_energy_eV_per_atom": -1.723, "energy_above_hull_meV_per_atom": 74, "cohesive_energy_eV_per_atom": 5.45, "band_gap_eV": 0.0, "states_at_fermi_level_per_eV_per_atom": 0.56, "unenhanced_sommerfeld_coefficient_mJ_per_K2_per_mol_of_atoms": 1.32, "density_g_per_cm3": 5.87, "volume_Å3_per_atom": 19.98, "magnetic_order": "none", "formation_energy_with_spin_orbit_eV_per_atom": -1.724, "band_gap_with_spin_orbit_eV": 0.0, "states_at_fermi_level_with_spin_orbit_per_eV_per_atom": 0.58, "dimensions_of_bonding": 3, "is_polar": false, "nearest_neighbours_Å": {"Pt–Sc": 2.62, "Sc–S": 2.65, "Sc–Se": 2.77}, "neighbours": {"Pt": "6 Sc (4 at 2.62 and 2 at 2.67 Å) [octahedron]", "Sc1": "2 S at 2.65 Å, 1 Pt at 2.67 Å, 3 Se (2 at 2.77 and 1 at 2.80 Å) and 9 Sc at 3.66 to 3.88 Å", "Sc2": "2 Pt at 2.62 Å, 1 S at 2.69 Å, 3 Se at 2.79 Å and 9 Sc at 3.65 to 3.88 Å", "Se1": "6 Sc (4 at 2.77 and 2 at 2.79 Å)", "Se2": "6 Sc (4 at 2.79 and 2 at 2.80 Å)", "S": "6 Sc (4 at 2.65 and 2 at 2.69 Å)"}, "shortest_distances_of_other_pairs_Å": {"Pt–Pt": 3.77}, "lowest_mixture_of_other_formulas": [{"formula": "Sc2SeS", "space_group": "P6_3/mmc", "share_of_atoms": 0.5, "formation_energy_eV_per_atom": -2.017, "structure_is_by_analogy": true}, {"formula": "ScPt", "space_group": "Cmcm", "share_of_atoms": 0.25, "formation_energy_eV_per_atom": -1.32, "structure_is_from": "OQMD"}, {"formula": "ScSe", "space_group": "P6_3/mmc", "share_of_atoms": 0.25, "formation_energy_eV_per_atom": -1.836, "structure_is_by_analogy": true}], "energy_above_that_mixture_meV_per_atom": 74}, "structure": {"cell": {"a": 6.697, "b": 3.768, "c": 6.711, "beta": 109.24}, "sites": [["Pt", "1a", 0, 0, 0], ["Sc", "2m", 0.233, 0, 0.7454], ["Sc", "2n", 0.2301, 0.5, 0.2392], ["Se", "1e", 0.5, 0.5, 0], ["Se", "1g", 0.5, 0, 0.5], ["S", "1f", 0, 0.5, 0.5]], "relaxed_in": "r²SCAN", "before_relaxation": {"source": "a calculated one from the Alexandria database", "space_group": "P2/m", "cell": {"a": 6.693, "b": 3.772, "c": 6.729, "beta": 108.88}, "sites": [["Pt", "1a", 0, 0, 0], ["Sc", "2m", 0.2335, 0, 0.7427], ["Sc", "2n", 0.2326, 0.5, 0.2437], ["Se", "1e", 0.5, 0.5, 0], ["Se", "1g", 0.5, 0, 0.5], ["S", "1f", 0, 0.5, 0.5]]}}, "notes_on_the_results": {"notes": ["Through its 3 Se and 2 S, Sc1 shares edges with 8 Sc, and corners with 9 Sc (Sc–S/Se–Sc 87 to 180°). Through its 3 Se and 1 S, Sc2 shares edges with 5 Sc, and corners with 10 Sc (Sc–S/Se–Sc 85 to 180°). That count leaves out Pt.", "The ScPt in the mixture lies 15 meV per atom below a measured form, which is in space group Pm-3m (COD 1523662).", "The ScSe in the mixture lies 33 meV per atom below a measured form, which is in space group Fm-3m (COD 1537916).", "No lower state came from starting with parallel or opposed spins."]}, "run_times": {"relaxation_and_ground_state": ["The learned potential PET-MAD, first guess at the structure, which DFT may not use (8 atoms): 17 s on 4 vCPUs (AMD EPYC).", "r²SCAN single point, 9 runs (8 atoms): from 13 s (224 k-points, light settings) to 32 s (224 k-points, spin-polarised, light settings) on 4 vCPUs (AMD EPYC), summing to 3.3 min.", "r²SCAN single point, 3 runs: from 11 s (8 atoms, 560 k-points) to 16 s (16 atoms, 120 k-points, spin-polarised, light settings) on 16 vCPUs, summing to 41 s.", "r²SCAN relaxation, 2 runs (8 atoms, 5 steps): 11 s (240 k-points) and 18 s (560 k-points) on 16 vCPUs (AMD EPYC).", "r²SCAN single point with band energies (8 atoms, 294 k-points, bands at 384 k-points): 15 s on 16 vCPUs (AMD EPYC).", "r²SCAN single point with density of states (8 atoms, 128 k-points, 1,024-point k-mesh for the density of states): 10 s on 16 vCPUs (AMD EPYC).", "r²SCAN+SOC single point with density of states (8 atoms, 128 k-points, 1,024-point k-mesh for the density of states): 35 s on 16 vCPUs (AMD EPYC).", "Together these used 49 vCPU-minutes."]}}